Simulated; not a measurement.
{"formula": "Rh2O3", "space_group": "R-3c", "property": "relaxed structure and ground state", "method": {"name": "revPBE", "program": "dft", "in_general": "The crystal is relaxed with density functional theory in a plane-wave PAW code, using revPBE, a GGA functional, with spin. DFT starts from a learned potential's guess (PET-MAD or PET-OMat) where that lies near the starting structure, and from the starting structure too where the guess goes far. A few collinear magnetic orders are tried wherever a moment survives, and the relaxation keeps the starting symmetry unless such an order lowers it. All this is at 0 K, for perfectly ordered crystals, without zero-point energy, spin–orbit coupling, a Hubbard U or long-range dispersion forces."}, "values": {"volume_Å3_per_atom": 11.04, "density_g_per_cm3": 7.64, "formation_energy_eV_per_atom": -0.52, "band_gap_eV": 0.55, "least_direct_gap_eV": 0.81, "magnetic_order": "none"}, "structure": {"cell": {"a": 5.203, "c": 14.125}, "sites": [["Rh", "12c", 0, 0, 0.151], ["O", "18e", 0.2997, 0, 0.25]], "relaxed_in": "revPBE", "starting_structure": "a calculated one from the Materials Project", "before_relaxation": {"space_group": "R-3c", "cell": {"a": 5.143, "c": 13.887}, "sites": [["Rh", "12c", 0, 0, 0.1508], ["O", "18e", 0.2999, 0, 0.25]]}}, "notes_on_the_results": {"notes": ["Relaxed Rh₂O₃: space group R-3c, 10 atoms in the primitive cell, 11.04 Å³ per atom, 7.64 g/cm³", "Neighbours: Rh has 6 O (3 at 2.06 and 3 at 2.09 Å) [RhO₆ octahedron, angles 80 to 100°]. O has 4 Rh (2 at 2.06 and 2 at 2.09 Å). The shortest Rh–Rh distance is 2.80 Å.", "Formation energy: −0.520 eV per atom, from fcc Rh (space group Fm-3m) and O₂ molecules.", "Magnetism: no moments survive from a start with parallel spins.", "Band gap (revPBE): 0.55 eV, indirect, from Γ to the zone-boundary point k = (0, 0.5, 1). The least direct gap is 0.81 eV, at a point near k = (0, 0.16, 0.15). Here k is in the reciprocal axes of the conventional cell."]}, "run_times": {"this_calculation": ["revPBE single point, 3 runs (10 atoms): from 3 s (7×7×7 k-mesh) to 6 s (8×8×8 k-mesh) on 4 vCPUs, summing to 13 s.", "revPBE relaxation (10 atoms, 6×6×6 k-mesh, 6 steps): 13 s on 4 vCPUs (AMD EPYC).", "revPBE single point with band energies, 2 runs (10 atoms, 6×6×6 k-mesh): 5 s (bands at 19 k-points) and 11 s (bands at 117 k-points) on 4 vCPUs (Intel Xeon).", "Together these used 2.8 vCPU-minutes."]}}